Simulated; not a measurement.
{"formula": "Ti4GeSi7", "space_group": "I2_12_12_1", "property": "dilute substitutional solute", "of": {"solute": "Ta"}, "method": {"name": "r²SCAN supercell, relaxed in a fixed cell and corrected for its strain", "program": "dft", "known_error": "In pure non-magnetic metals, plain r²SCAN missed 22 measured heats of solution by 0.13 eV on average and up to 0.5, 32 changes of volume by 0.6 Å³ and up to 3.8, with transition metals' the worst, and 18 bindings with a vacancy by 0.07 eV and up to 0.2, and all three heats at saturation were 0.3 to 0.7 eV too high; no compound was checked."}, "notes": ["No site between the atoms was calculated. Each relaxation kept its starting symmetry, so a lower form with less would have been missed. Zero-point motion and the entropy of vibrations are left out.", "An element's sites are numbered in the order in which the structure lists them."], "values": {"replaces": "Ti", "site": ["Ti", "4c", 0, 0.25, 0.3747], "heat_of_solution_from_its_element_eV": -1.44, "chemical_potential_of_the_replaced_atom_for_that_heat_from_its_element_eV": -1.54, "heat_of_solution_at_saturation_eV": -0.12, "change_of_volume_Å3_per_solute_atom": 0.9}, "structure": {"cell": {"a": 8.28, "b": 8.553, "c": 9.618}, "sites": [["Ti", "4a", 0.2494, 0, 0.25], ["Ti", "4b", 0.25, 0.5006, 0], ["Ti", "4c", 0, 0.25, 0.3747], ["Ti", "4c", 0, 0.25, 0.8766], ["Ge", "4a", 0.5862, 0, 0.25], ["Si", "4a", 0.9164, 0, 0.25], ["Si", "8d", 0.0894, 0.0015, 0.0031], ["Si", "8d", 0.1624, 0.2509, 0.1257], ["Si", "8d", 0.1633, 0.2461, 0.6218]], "relaxed_in": "r²SCAN", "starting_structure": "an ordered model of a disordered alloy, made by putting other elements into a structure from the Materials Project or the Crystallography Open Database and relaxing it with the learned potential PET-OMat"}, "ground_state": {"method": "r²SCAN", "program": "dft", "energy_above_hull_meV_per_atom": 45, "magnetic_order": "none"}, "notes_on_the_results": {"notes": ["One atom of Ta took the place of one of Ti or Ge or Si in a supercell of 96 atoms that repeats every 11.9 Å, and the atoms were relaxed in the fixed cell. Each of nine unlike sites was calculated.", "Its heat of solution on Ti3 is −1.44 eV, counted from bcc Ta (space group Im-3m), so dissolving it gives off heat. That is for the growth of the host that favours the solute most, with a chemical potential, counted from the element at 0 K, of −1.54 eV for Ti, in equilibrium with elemental Ge and solid TiSi₂ from the Materials Project. It would be −1.42 eV on Ti1, −1.38 eV on Ti2, −1.35 eV on Ti4, 1.15 eV on Ge, 1.36 eV on Si3, 1.40 eV on Si1, 1.40 eV on Si2 and 1.44 eV on Si4, in the growth that favours each. At saturation the heat on Ti3 is −0.12 eV, with chemical potentials, counted from the elements at 0 K, of −1.32 eV for Ta and −1.54 eV for Ti, in equilibrium with elemental Ge, solid TiSi from the Materials Project and solid TiTa₂Si₆ from Alexandria. That heat depends on how stable solid TiTa₂Si₆ really is, for which only a predicted structure was used. With little or no cost even then, it may dissolve far beyond the dilute limit, or form a compound that isn't listed. The host lies 45 meV per atom above its competing phases, which set the chemical potentials. Its own atoms' are on average that much higher, and one element's may be several times that, which would shift the heats.", "Relaxing moves the nearest atoms: 10 Si by 0.03 Å outwards on average. By the cell's stress and the host's bulk modulus, each atom of Ta would swell the crystal by 0.9 Å³, or 7% of a mean atom's volume. The Ta has next to no moment."]}, "run_times": {"this_property": ["Choice of a supercell: 1 s on 16 vCPUs (AMD EPYC).", "r²SCAN single point (24 atoms, 500 k-points): 2.1 min on 4 vCPUs (Intel Xeon 6975P-C).", "r²SCAN single point, 2 runs (24 atoms, 500 k-points): 4 s each on one H100 GPU.", "r²SCAN single point, 18 runs (96 atoms): from 95 s (16 k-points, spin-polarised) to 8.9 min (5×5×5 k-mesh) on 16 vCPUs (AMD EPYC), summing to 73 min.", "r²SCAN relaxation in a fixed cell, 18 runs (96 atoms, 16 k-points): from 65 s (4 steps) to 2.2 min (5 steps) on 16 vCPUs (AMD EPYC), summing to 29 min.", "Together these used 27 vCPU-hours and 8 s of an H100.", "Its runs, timed or not, include those on the perfect crystal, but not any shared ones behind its elements' energies and its competing phases."]}}